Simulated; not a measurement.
{"material": "amorphous SiO₂/largely crystalline HfO₂ with an oxide layer of 75% Zr and 25% Pb", "family": "dipole layers between amorphous silica and largely crystalline hafnia", "design": {"dopant": "Zr", "codopant": "Pb", "share": 25}, "added_cations_1e14_per_cm2": {"Pb": 1.81, "Zr": 5.44}, "method": "Learned potentials made this structure. NEP89 quenched the two films, and PET-MAD relaxed them, and then, with every mass set to 25 u, melted the middle of the stack at 5000 K, held it at 3200 K for 4.5 ps, cooled it to 1400 K in 9 ps and then to 100 K, and relaxed it. r²SCAN at 500 eV (PAW, Γ point, dipole correction) then relaxed it for up to 12 steps, towards 0.12 eV/Å. Atoms tagged 0 stayed where the potentials put them, and those tagged 2 moved as one body. The undoped stacks' and crystalline oxides' values were calculated beforehand in the DFT code, with the same PAW files. A threshold shift is the vacuum step of a blank, which is the same stack with a layer of HfO₂, less this stack's.", "check_against_measurements": "This method missed its check: for six elements, differences between mean shifts were 0.32 V off, where 0.25 was allowed and predicting no change gives 0.44. That supports a large change's direction, and not its size. The other quantities are unchecked. No measured shift was compared for Pb. No measured shift was compared for Zr.", "limits": "There is no silicon channel, gate metal or fixed charge, and the layer was put at the interface by hand. The potentials have no explicit long-range electrostatics. PET-MAD's energies favour large dipoles more than r²SCAN's do, so it probably exaggerates differences between layers. The slab's free faces can set its gap. The melt's height is fixed by an assumed volume for each oxide, which the added thickness mostly repeats.", "note": "This is one small glass. Its step scatters from glass to glass by 0.6 to 1.2 V, depending on the layer, so only the mean of many is a prediction. A state's shares are as the DFT code divides it among the atoms, and another division would give other shares.", "zero_of_the_shifts": "The blank only adds HfO₂ to HfO₂, which should shift nothing, yet its vacuum step lies 0.26 ± 0.05 V from that of the stack with no layer, for an unknown cause. So the zero of these shifts is unsure by about that much, and those from the blank were mostly more negative than the measured ones. This layer's mean shift is negative from the blank and positive from the stack with no layer, so the calculation doesn't show which way it moves a threshold.", "threshold_shift_of_all_cells_V": {"mean": -0.246, "standard_error": 0.059, "cells": 128, "mean_from_the_stack_with_no_layer": 0.019}, "r2SCAN": {"vacuum_step_hafnia_less_silica_eV": -2.138, "slab_gap_eV": 3.438, "highest_filled_state_shares": {"O": 0.78, "Si": 0.04, "Hf": 0.0, "Pb": 0.17, "Zr": 0.0}, "lowest_empty_state_shares": {"O": 0.41, "Si": 0.0, "Hf": 0.56, "Pb": 0.01, "Zr": 0.02}, "threshold_shift_V": 0.71, "largest_force_left_eV_per_angstrom": 0.115, "dopants": {"Pb": {"effective_coordination_number": 3.28, "oxygen_bond_angstrom": 2.368, "share_of_its_oxygens_on_Si": 0.67, "share_of_its_oxygens_on_Hf": 0.33}, "Zr": {"effective_coordination_number": 5.36, "oxygen_bond_angstrom": 2.078, "share_of_its_oxygens_on_Si": 0.38, "share_of_its_oxygens_on_Hf": 0.54}}, "Si_O_Si_bridges": 42, "oxygens_on_one_Si": 12, "O_O_bonds": 0}, "structure_from_the_learned_potentials": {"cell_angstrom": [10.5, 10.5, 29.0], "elements": "O Si Si Si O O O Si O O O Si Si O Si O Si Si Si O Si O O Si O O O Si Si O O O O O Si O O Si O O Si O O O O Si O O Si O O O O Si O Si O O O Si Si O O Si O O O O O O O O O O O O O O O Hf O O O Hf O O O Hf O O Hf O Hf O O O O Hf O O O Hf O O Hf O O Hf Hf Hf O O O Hf O Hf O O O O O Hf Hf Hf Hf O O O Hf Hf O O Hf O O O Hf Hf Hf O Hf O O O Pb O O O O O O Zr Zr O Zr O Zr O O O O Zr Zr Pb O O", "tags": "0011110000011011100100011010011000111010011111001101010011111000110111101221211111121212122121112112222112212112212122121212211112221222112122211111111111111111111111", "positions_angstrom": [[3.377, 3.662, 5.741], [4.443, 4.417, 6.725], [6.761, 6.12, 8.936], [2.922, 0.413, 13.32], [6.301, 4.586, 9.156], [10.195, 5.811, 11.301], [4.053, 10.207, 8.19], [3.452, 9.07, 7.187], [10.32, 10.194, 5.554], [0.429, 7.787, 6.838], [9.6, 4.135, 7.052], [2.343, 7.797, 13.611], [4.885, 0.517, 9.284], [0.727, 4.237, 5.097], [5.546, 1.846, 14.009], [3.696, 0.786, 10.366], [0.442, 7.249, 11.26], [1.226, 7.245, 8.186], [0.24, 4.218, 8.171], [5.391, 3.272, 10.95], [5.361, 7.169, 6.669], [0.87, 9.965, 8.009], [9.397, 2.346, 5.064], [9.18, 9.544, 12.702], [0.951, 1.206, 9.791], [4.699, 8.564, 6.282], [7.588, 1.825, 10.631], [9.644, 3.925, 5.465], [10.428, 0.563, 8.684], [1.769, 7.077, 12.252], [9.027, 0.053, 9.355], [4.219, 6.012, 6.602], [7.773, 5.666, 7.697], [6.551, 6.678, 5.677], [2.322, 1.67, 10.568], [5.448, 1.935, 8.733], [10.095, 3.822, 9.601], [0.819, 9.331, 6.509], [6.654, 2.52, 13.016], [2.749, 7.837, 8.024], [1.814, 3.294, 5.944], [6.988, 6.647, 10.471], [2.056, 1.262, 12.176], [2.742, 9.321, 13.21], [10.047, 0.325, 13.12], [5.821, 6.558, 11.689], [6.019, 4.172, 6.332], [0.948, 5.666, 8.282], [7.708, 0.248, 10.314], [4.509, 0.805, 13.287], [9.992, 1.498, 7.431], [10.077, 8.392, 11.997], [1.41, 1.772, 5.533], [5.206, 3.437, 9.295], [2.364, 9.515, 6.058], [7.235, 5.285, 6.187], [3.597, 7.042, 14.352], [2.635, 3.219, 10.423], [0.77, 7.697, 9.73], [9.722, 4.263, 11.13], [6.943, 3.021, 11.508], [4.112, 3.984, 8.249], [5.928, 7.349, 8.197], [10.37, 1.303, 5.85], [4.421, 6.213, 10.968], [10.46, 3.327, 12.229], [1.483, 3.366, 7.542], [5.912, 7.916, 12.596], [6.246, 10.247, 9.768], [8.114, 4.146, 11.427], [5.979, 5.342, 12.84], [8.346, 4.826, 5.071], [1.482, 1.849, 17.205], [3.428, 5.329, 22.119], [10.427, 0.078, 22.116], [8.651, 1.196, 20.271], [6.927, 7.856, 21.929], [3.138, 4.436, 19.552], [6.498, 4.102, 18.85], [3.493, 8.074, 19.848], [5.157, 6.647, 20.3], [4.088, 0.92, 16.097], [8.92, 2.712, 17.921], [10.428, 3.855, 23.504], [1.956, 5.046, 16.83], [8.676, 2.561, 23.876], [0.5, 3.878, 18.706], [1.677, 1.192, 22.398], [4.14, 3.153, 17.749], [5.177, 7.814, 23.884], [3.428, 3.854, 23.501], [5.244, 9.087, 19.173], [5.179, 1.191, 22.398], [1.903, 9.302, 19.676], [1.751, 6.855, 20.351], [10.457, 9.675, 18.06], [3.426, 2.602, 21.915], [7.739, 2.118, 16.299], [5.224, 1.736, 20.302], [1.681, 5.001, 23.935], [3.427, 0.076, 22.113], [8.678, 6.447, 22.416], [1.677, 2.561, 23.869], [7.178, 6.561, 18.428], [1.494, 5.587, 18.788], [8.678, 10.258, 23.932], [10.428, 5.331, 22.123], [6.786, 7.936, 19.758], [10.427, 9.111, 23.511], [1.825, 10.348, 17.847], [5.853, 9.057, 16.16], [5.178, 2.56, 23.87], [10.42, 2.606, 21.917], [8.496, 5.033, 18.532], [5.178, 5.0, 23.934], [0.026, 8.253, 19.557], [10.419, 7.858, 21.93], [8.675, 7.815, 23.891], [8.599, 8.646, 19.898], [6.926, 2.604, 21.916], [8.672, 3.827, 20.192], [8.677, 1.194, 22.401], [7.055, 2.35, 19.686], [5.18, 6.443, 22.412], [6.929, 3.853, 23.504], [9.866, 6.264, 19.387], [4.66, 3.131, 14.582], [6.659, 1.195, 17.903], [5.11, 10.379, 17.398], [3.428, 9.109, 23.508], [6.93, 5.329, 22.121], [1.679, 10.256, 23.929], [10.162, 2.457, 19.83], [5.176, 10.256, 23.93], [1.675, 7.815, 23.883], [8.679, 5.002, 23.936], [4.755, 5.035, 18.372], [3.395, 2.366, 19.657], [6.928, 9.109, 23.51], [1.551, 1.643, 20.212], [1.678, 6.444, 22.412], [6.928, 0.076, 22.116], [3.425, 7.854, 21.927], [0.999, 7.295, 17.71], [3.328, 4.646, 12.038], [3.055, 9.004, 16.999], [7.986, 9.948, 11.684], [1.397, 3.409, 14.931], [9.516, 5.196, 16.764], [4.631, 5.622, 16.411], [3.537, 0.623, 18.654], [2.824, 7.004, 16.335], [3.112, 2.572, 16.016], [9.532, 2.296, 15.302], [0.391, 2.03, 13.673], [7.035, 3.85, 15.903], [6.57, 8.464, 14.391], [1.304, 7.676, 14.901], [7.025, 6.705, 15.061], [3.447, 6.719, 18.365], [2.097, 1.037, 14.563], [0.213, 3.561, 16.584], [5.902, 5.103, 14.851], [9.791, 7.578, 16.16], [8.464, 8.992, 14.055], [6.531, 1.076, 15.05]]}, "structure_after_r2SCAN": {"cell_angstrom": [10.5, 10.5, 29.0], "elements": "O Si Si Si O O O Si O O O Si Si O Si O Si Si Si O Si O O Si O O O Si Si O O O O O Si O O Si O O Si O O O O Si O O Si O O O O Si O Si O O O Si Si O O Si O O O O O O O O O O O O O O O Hf O O O Hf O O O Hf O O Hf O Hf O O O O Hf O O O Hf O O Hf O O Hf Hf Hf O O O Hf O Hf O O O O O Hf Hf Hf Hf O O O Hf Hf O O Hf O O O Hf Hf Hf O Hf O O O Pb O O O O O O Zr Zr O Zr O Zr O O O O Zr Zr Pb O O", "tags": "0011110000011011100100011010011000111010011111001101010011111000110111101221211111121212122121112112222112212112212122121212211112221222112122211111111111111111111111", "positions_angstrom": [[3.377, 3.662, 5.741], [4.443, 4.417, 6.725], [6.764, 6.119, 8.916], [2.964, 0.418, 13.234], [6.312, 4.585, 9.153], [10.127, 5.852, 11.257], [4.053, 10.207, 8.19], [3.452, 9.07, 7.187], [10.32, 10.194, 5.554], [0.429, 7.787, 6.838], [9.6, 4.135, 7.052], [2.36, 7.831, 13.467], [4.903, 0.53, 9.248], [0.727, 4.237, 5.097], [5.6, 1.814, 13.919], [3.72, 0.833, 10.325], [0.408, 7.264, 11.205], [1.226, 7.245, 8.186], [0.24, 4.218, 8.171], [5.411, 3.218, 10.901], [5.361, 7.169, 6.669], [0.87, 9.965, 8.009], [9.397, 2.346, 5.064], [9.201, 9.587, 12.643], [0.955, 1.218, 9.782], [4.699, 8.564, 6.282], [7.643, 1.831, 10.545], [9.644, 3.925, 5.465], [10.428, 0.563, 8.684], [1.757, 7.068, 12.152], [9.044, 0.007, 9.349], [4.219, 6.012, 6.602], [7.773, 5.666, 7.697], [6.551, 6.678, 5.677], [2.342, 1.71, 10.506], [5.473, 1.931, 8.66], [10.087, 3.817, 9.588], [0.819, 9.331, 6.509], [6.727, 2.465, 12.939], [2.749, 7.837, 8.024], [1.814, 3.294, 5.944], [7.034, 6.654, 10.433], [2.118, 1.327, 12.124], [2.738, 9.343, 13.016], [10.092, 0.367, 12.983], [5.824, 6.576, 11.592], [6.019, 4.172, 6.332], [0.948, 5.666, 8.282], [7.72, 0.244, 10.277], [4.56, 0.77, 13.206], [9.992, 1.498, 7.431], [10.062, 8.41, 11.952], [1.41, 1.772, 5.533], [5.23, 3.421, 9.253], [2.364, 9.515, 6.058], [7.235, 5.285, 6.187], [3.635, 7.105, 14.189], [2.638, 3.258, 10.36], [0.734, 7.725, 9.693], [9.711, 4.29, 11.096], [6.972, 2.999, 11.436], [4.112, 3.984, 8.249], [5.928, 7.349, 8.197], [10.37, 1.303, 5.85], [4.44, 6.235, 10.847], [10.492, 3.39, 12.184], [1.483, 3.366, 7.542], [5.909, 7.94, 12.48], [6.255, 10.256, 9.742], [8.113, 4.148, 11.399], [5.966, 5.345, 12.719], [8.346, 4.826, 5.071], [1.599, 1.949, 17.101], [3.586, 5.378, 21.897], [10.585, 0.127, 21.894], [8.797, 1.238, 20.06], [7.084, 7.906, 21.706], [3.259, 4.477, 19.357], [6.627, 4.155, 18.662], [3.624, 8.136, 19.618], [5.297, 6.691, 20.074], [4.133, 0.956, 15.968], [9.031, 2.758, 17.733], [10.586, 3.904, 23.282], [2.058, 5.078, 16.65], [8.834, 2.61, 23.654], [0.558, 3.969, 18.526], [1.835, 1.241, 22.176], [4.273, 3.204, 17.563], [5.334, 7.863, 23.662], [3.586, 3.903, 23.279], [5.381, 9.132, 18.96], [5.337, 1.24, 22.176], [2.033, 9.36, 19.484], [1.9, 6.911, 20.144], [10.597, 9.756, 17.864], [3.584, 2.652, 21.693], [7.87, 2.113, 16.131], [5.373, 1.79, 20.094], [1.839, 5.051, 23.713], [3.585, 0.125, 21.891], [8.835, 6.496, 22.194], [1.834, 2.61, 23.647], [7.329, 6.61, 18.218], [1.615, 5.631, 18.603], [8.836, 10.307, 23.71], [10.586, 5.38, 21.901], [6.926, 7.988, 19.532], [10.584, 9.16, 23.289], [1.962, 10.42, 17.661], [5.895, 9.027, 16.003], [5.335, 2.609, 23.648], [10.578, 2.656, 21.695], [8.633, 5.068, 18.355], [5.336, 5.05, 23.712], [0.159, 8.316, 19.349], [10.576, 7.907, 21.708], [8.832, 7.864, 23.668], [8.73, 8.712, 19.67], [7.084, 2.654, 21.694], [8.812, 3.857, 20.001], [8.835, 1.243, 22.179], [7.198, 2.402, 19.482], [5.337, 6.492, 22.19], [7.087, 3.902, 23.282], [9.977, 6.328, 19.209], [4.741, 3.129, 14.446], [6.801, 1.216, 17.731], [5.24, 10.428, 17.205], [3.585, 9.159, 23.286], [7.087, 5.379, 21.898], [1.836, 10.306, 23.707], [10.305, 2.48, 19.61], [5.334, 10.305, 23.708], [1.832, 7.864, 23.66], [8.837, 5.052, 23.714], [4.879, 5.089, 18.19], [3.542, 2.407, 19.451], [7.085, 9.158, 23.288], [1.698, 1.683, 20.0], [1.835, 6.493, 22.19], [7.086, 0.125, 21.894], [3.583, 7.903, 21.705], [1.11, 7.339, 17.54], [3.342, 4.693, 11.956], [3.172, 9.034, 16.854], [7.96, 9.97, 11.673], [1.515, 3.433, 14.77], [9.611, 5.238, 16.563], [4.737, 5.646, 16.221], [3.69, 0.646, 18.49], [2.913, 7.064, 16.166], [3.206, 2.643, 15.864], [9.656, 2.31, 15.16], [0.478, 2.044, 13.549], [7.154, 3.831, 15.734], [6.626, 8.462, 14.251], [1.35, 7.733, 14.773], [7.141, 6.699, 14.869], [3.571, 6.751, 18.165], [2.134, 0.997, 14.496], [0.32, 3.622, 16.408], [6.009, 5.097, 14.712], [9.832, 7.608, 15.996], [8.526, 9.056, 14.025], [6.576, 1.048, 14.975]]}, "run_times": ["melt and quench of 2 cells with the learned potential PET-MAD, 64 runs (166 atoms): 2,293 to 5,320 s each on 4 vCPUs (AMD EPYC, Intel Xeon).", "r²SCAN relaxation, 128 runs (166 atoms): 128 to 1,080 s each on 16 vCPUs (AMD EPYC, Intel Xeon).", "HSE06 single point, 4 runs (166 atoms): 468 to 737 s each on 16 vCPUs (AMD EPYC, Intel Xeon)."]}